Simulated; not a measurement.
{"formula": "C16H12N6S4Zn", "space_group": "P-1", "property": "Bader charges", "method": {"name": "r²SCAN+rVV10, with Bader's analysis of the density", "program": "our DFT code", "known_error": "In our tests on over 100 crystals, our DFT code's and VASP's mean charges of an element differed by 0.01 e in the median, and by about 0.3 e at most, in perchlorates, where our DFT code's match a calculation with all the electrons."}, "notes": ["Sites are numbered by element in the order of the structure's list, and are given only where an element's atoms differ by 0.05 e or more.", "A Bader charge is not an oxidation state: in a salt it's usually smaller, and in an alloy it also counts how the atoms share the space.", "Our own script averages the atoms' charges, and gives any maximum of the density on a bond between two like atoms of a non-metal or metalloid to those atoms.", "The remaining notes are on the crystal's structure and ground state.", "In a crystal of molecules, the gap in r²SCAN+rVV10 was typically 35 to 45% narrower than by G₀W₀ in our tests."], "values": {"mean_charges_e": {"Zn": 1.31, "C": 0.22, "N": -1.38, "H": 0.2, "S": 0.28}, "charges_of_unlike_sites_e": {"C1": -0.01, "C2": 0.45, "C3": -0.03, "C4": 0.43, "C5": -0.2, "C6": 1.07, "C7": -0.01, "C8": 1.1, "C9": 0.0, "C10": -0.03, "C11": -0.21, "C12": -0.02, "C13": 0.5, "C14": 0.01, "C15": -0.02, "C16": 0.49, "N1": -1.34, "N2": -1.35, "N3": -1.29, "N4": -1.5, "N5": -1.32, "N6": -1.5, "H1": 0.48, "H2": 0.05, "H3": 0.07, "H4": 0.05, "H5": 0.47, "H6": 0.06, "H7": 0.05, "H8": 0.47, "H9": 0.07, "H10": 0.48, "H11": 0.07, "H12": 0.04}, "mean_basin_volumes_Å3": {"Zn": 11.2, "C": 10.2, "N": 16.7, "H": 5.8, "S": 27.7}}, "structure": {"cell": {"a": 8.296, "b": 9.254, "c": 13.162, "alpha": 99.26, "beta": 107.78, "gamma": 94.11}, "sites": [["Zn", "2i", 0.1774, 0.2168, 0.2568], ["C", "2i", -0.001, 0.1424, 0.8176], ["C", "2i", 0.0445, 0.6889, 0.6098], ["C", "2i", 0.0771, 0.2871, 0.8391], ["C", "2i", 0.0786, 0.0447, 0.8806], ["C", "2i", 0.0932, 0.697, 0.5175], ["C", "2i", 0.1246, 0.8354, 0.9435], ["C", "2i", 0.1365, 0.6146, 0.6877], ["C", "2i", 0.1543, 0.1786, 0.4724], ["C", "2i", 0.2317, 0.6326, 0.5013], ["C", "2i", 0.2317, 0.3353, 0.9223], ["C", "2i", 0.2344, 0.0948, 0.9645], ["C", "2i", 0.275, 0.5499, 0.672], ["C", "2i", 0.2957, 0.5202, 0.2148], ["C", "2i", 0.312, 0.2392, 0.9867], ["C", "2i", 0.3223, 0.5584, 0.5799], ["C", "2i", 0.5042, 0.0709, 0.2838], ["N", "2i", 0.0194, 0.8965, 0.8698], ["N", "2i", 0.0947, 0.2386, 0.3857], ["N", "2i", 0.1017, 0.6948, 0.9542], ["N", "2i", 0.2274, 0.4082, 0.223], ["N", "2i", 0.2899, 0.106, 0.4913], ["N", "2i", 0.3785, 0.1172, 0.292], ["H", "2i", -0.0161, 0.6378, 0.915], ["H", "2i", 0.0161, 0.3636, 0.7899], ["H", "2i", 0.1225, 0.8936, 0.2461], ["H", "2i", 0.1008, 0.6076, 0.7595], ["H", "2i", 0.1724, 0.6679, 0.0249], ["H", "2i", 0.2676, 0.6395, 0.4294], ["H", "2i", 0.2909, 0.4483, 0.9369], ["H", "2i", 0.3286, 0.0667, 0.5614], ["H", "2i", 0.3461, 0.4898, 0.7315], ["H", "2i", 0.3558, 0.0982, 0.4377], ["H", "2i", 0.4319, 0.2756, 0.0519], ["H", "2i", 0.431, 0.5065, 0.5698], ["S", "2i", 0.0413, 0.2018, 0.5645], ["S", "2i", 0.3068, 0.9506, 0.0284], ["S", "2i", 0.3289, 0.9969, 0.7283], ["S", "2i", 0.3884, 0.6736, 0.2048]], "relaxed_in": "r²SCAN+rVV10", "starting_structure": "a measured one from the Crystallography Open Database"}, "ground_state": {"method": "r²SCAN+rVV10", "program": "our DFT code", "energy_above_hull_meV_per_atom": 187, "magnetic_order": "none"}, "notes_on_the_results": {"notes": ["The basins leave out 3% of the cell, where the density is under 0.001 electrons per bohr³.", "The remaining notes are on the crystal's structure and ground state.", "Its volume ends 6% smaller than in the measured structure from which it began. The calculation leaves out thermal and zero-point expansion."]}, "run_times": {"this_property": ["Our DFT code, r²SCAN+rVV10 single point with Bader charges (78 atoms, 48 k-points): 75 s on 16 vCPUs (Intel Xeon)."]}}